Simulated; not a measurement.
{"formula": "RbGe2Cl5", "space_group": "Cmcm", "property": "spin–orbit splittings at the band edges", "method": {"name": "r²SCAN with spin–orbit coupling", "program": "dft", "known_error": "In our tests on 11 semiconductors with no atom heavier than tellurium, r²SCAN's split-off energies were typically 5% under the measured ones (in Carrier and Wei, arXiv:cond-mat/0403409), while its gaps are usually too narrow, and its spin splittings have had only one test against measurement (Sakano et al., arXiv:1205.3005)."}, "notes": ["The bands, and so the gap, were made self-consistent with spin–orbit coupling, with no atom moved.", "The crystal has an inversion, which with time reversal keeps every level twofold, so no band's spins are split.", "Coordinates of k are in the reciprocal axes of the conventional cell.", "The remaining notes are on the crystal's structure and ground state.", "The gap of a halide in r²SCAN+rVV10 is typically 25 to 35% too narrow, by our tests."], "values": {"r²SCAN_gap_without_the_coupling_eV": 2.35, "r²SCAN_gap_with_the_coupling_eV": 2.34, "valence_top_at": "zone-boundary point k = (0.5, 0.5, 0)", "conduction_bottom_at": "near k = (0.5, 0, 0)", "valence_spin_splitting_meV": 0, "valence_spin_splitting_coefficient_α_eV_Å": 0, "conduction_spin_splitting_meV": 0, "conduction_spin_splitting_coefficient_α_eV_Å": 0}, "structure": {"cell": {"a": 5.257, "b": 11.704, "c": 14.262}, "sites": [["Rb", "4c", 0, 0.0241, 0.25], ["Ge", "8f", 0, 0.3593, 0.0709], ["Cl", "4c", 0, 0.3116, 0.25], ["Cl", "8f", 0, 0.1414, 0.5637], ["Cl", "8f", 0, 0.4427, 0.6111]], "relaxed_in": "r²SCAN+rVV10", "starting_structure": "a calculated one from the Alexandria database"}, "ground_state": {"method": "r²SCAN+rVV10", "program": "dft", "energy_above_hull_meV_per_atom": 53, "magnetic_order": "none"}, "notes_on_the_results": {"notes": ["Without the coupling, neither edge is a threefold level that lies clear of the other bands, so no split-off energy is given."]}, "run_times": {"this_property": ["r²SCAN single point, 2 runs (16 atoms): 17 s (24 k-points) and 48 s (96 k-points) on 4 vCPUs (Intel Xeon).", "r²SCAN single point with band energies (16 atoms, 24 k-points, bands at 35 k-points): 14 s on 16 vCPUs (Intel Xeon).", "r²SCAN single point with band energies (16 atoms, 24 k-points, bands at 15 k-points): 30 s on 4 vCPUs (Intel Xeon).", "r²SCAN+SOC single point with band energies (16 atoms, 24 k-points, with a search for the band edges over many further k-points): 14 s on 16 vCPUs (Intel Xeon).", "Together these used 14 vCPU-minutes."]}}